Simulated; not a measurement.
{"material": "amorphous Si₁₅Sb₁₃Se₄₃.₂Te₂₈.₈", "family": "chalcogenide glasses", "design": {"Ge": 0, "As": 0, "Sb": 13, "Si": 15, "Ga": 0, "chalcogens": {"Se": 60, "Te": 40}}, "nominal_atomic_percent": {"Si": 15, "Sb": 13, "Se": 43.2, "Te": 28.8}, "method": "A learned potential (a NEP fitted to r²SCAN-D3) cooled 16 melts of about 400 atoms from 1400 K at 0.5 K/ps in LAMMPS. The melts were cooled under 0.1 GPa, which was then released. The densities and neighbours are the potential's, at 300 K, over the 16 that stayed amorphous. The mean coordination counts an atom's neighbours, which lie within 1.18 times the sum of the covalent radii. The neighbours are counted in the same way. The rest are means over small cells, which the potential quenched faster. r²SCAN-D3 in the DFT code relaxed the atoms without spin, in a cell whose volume the potential had set, and HSE06 was run on the result. A gap lies between a cell's highest filled and lowest empty levels at Γ. The gap without tail states leaves about four orbitals per hundred atoms out of each band. The formation energy is from the elements' crystals, with no correction. The quench is many orders of magnitude faster than any real melt's, and the glass has no hydrogen or pores, so a deposited film may be denser or lighter. This composition may crystallise or unmix when it is really melted. In tests r²SCAN-D3 lowered the potential's resting cells by 20 to 75 meV/atom, so the potential's structures are approximate. No glass with Sb and without Ge was compared with measurements. In such selenides this potential has given Sb four Se at 2.72 Å, where measured Ge–Ga–Sb–Se glasses have three at 2.58 Å, so this network may be its artefact.", "check_against_measurements": {"summary": "This method's density was compared with 44 bulk chalcogenide glasses. It was 5% low on average and 12% low at worst, and a change between any two was off by 4.4% (root mean square). Between like glasses of one series it did no better than keeping the volume of an atom constant. The error follows the composition, for a reason that is unchecked. Ge–As–Se glasses with at most 25% Ge and at least 60% Se were 6 to 10% too light and GeS₂ 12%, while selenides with 33 to 40% Ge were within 2%, glasses with Ga within about 3%, and tellurides 0 to 5% too light. The number density is the same quantity over the known mean mass, so it has the same errors. No deposited film was compared, and nor was any gap, formation energy or coordination number.", "properties": {"density": {"bar": "met", "least_change_taken_as_resolved": "13%"}, "number density": {"bar": "met", "least_change_taken_as_resolved": "13%"}}}, "density_g_per_cm3": {"mean": 4.486, "standard_error": 0.01}, "atoms_per_nm3": {"mean": 29.722, "standard_error": 0.063}, "formation_energy_ev_per_atom": {"mean": -0.175, "standard_error": 0.005}, "each_glass_density_g_per_cm3": [4.511, 4.518, 4.429, 4.528, 4.479, 4.453, 4.483, 4.442, 4.46, 4.485, 4.455, 4.515, 4.532, 4.446, 4.564, 4.486], "small_cells": {"asked": 6, "relaxed": 6, "with_hse06": 6, "whose_relaxation_ended_early": 0, "with_crystalline_order": 0}, "run_times": ["a learned potential's quench at 0.5 K/ps in LAMMPS, 4 melts to a run, 4 runs (399 to 400 atoms): 7,233 to 7,275 s each on 4 vCPUs (AMD EPYC).", "a learned potential's quench of 6 small cells in LAMMPS (79 atoms): 258 s on 4 vCPUs (AMD EPYC).", "r²SCAN-D3 relaxation, 6 runs (79 to 82 atoms): 174 to 587 s each on 16 vCPUs (AMD EPYC).", "r²SCAN-D3 single point, 6 runs (79 to 82 atoms): 8 to 16 s each on 16 vCPUs (AMD EPYC).", "HSE06 single point, 6 runs (79 to 82 atoms): 34 to 53 s each on 16 vCPUs (AMD EPYC, Intel Xeon)."]}